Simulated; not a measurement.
{"material": "amorphous Hf₆₂Ta₂₈Bi₁₀ oxide", "family": "optical oxide films and glasses", "design": {"base": "Hf", "second": "Ta", "second_percent": 28, "third": "Bi", "third_percent": 10, "fourth": null, "fourth_percent": 0}, "nominal_atomic_percent": {"Bi": 3.24, "Hf": 20.06, "O": 67.64, "Ta": 9.06}, "method": "One cell of this glass, which learned potentials quenched from the melt and DFT then relaxed. One cell's values scatter about the glass's. Springs kept the hot anions from pairing. So fast a quench leaves more disorder than a real glass has, and the composition may really crystallise or unmix. VASP then calculated the cells in r²SCAN+rVV10 at one k-point, without spin. A cell counts as relaxed if no force is over 0.15 eV/Å. A learned potential proposes how the ions follow a strain or a field, and directions in which it slides are pinned. That can leave one cell's modulus a fifth too high. The moduli are Voigt's averages, an upper bound. Neighbours are counted within 1.32 times the cation's usual distance to its three nearest anions, and their means are over the cations. The mean bond length averages each kind of bond's median. The formation energy is from the elements' crystals and molecules, whose runs had their own cutoff and k-meshes, with no correction. The electrons' responses are plain r²SCAN's. The spectrum is of independent electrons on a finer mesh, with the empty bands raised by HSE06's shift. Tauc's line is fitted where α is 30,000 to 200,000 per cm, and no gap is given where it ends well below the cells' lowest transitions. The index is at 633 nm, from ε∞ in a finite field, with that spectrum's dispersion.", "check_against_measurements": {"summary": "Against measurements on dense films and bulk glasses of oxides and oxynitrides, this method's mean error, and its root-mean-square error in a change, were: density 1% low and 5% (45 cases); Young's modulus 18% low and 21% (29 cases); index 1% high and 3% (34 cases); dielectric constant κ 3% low and 37% (76 cases); Tauc gap 13% low and 23% (31 cases, and 1 with no value). Over amorphous materials of all sorts, they were 1% high and 2% for 50 bond lengths, and 1% high and 13% for 53 coordination numbers. No formation energy or thermal conductivity was compared.", "properties": {"density": {"bar": "met", "least_change_taken_as_resolved": "12%"}, "Young's modulus": {"bar": "missed, with an error in a change of 21% (23% among films), against a bar of 11% and 64% for predicting no change", "least_change_taken_as_resolved": "26%"}, "refractive index": {"bar": "missed, with an error in a change of 4.1% among films, against a bar of 3.5% and 19% for predicting no change", "least_change_taken_as_resolved": "7%"}, "dielectric constant κ": {"bar": "missed, with an error in a change of 37% (45% among films), against a bar of 15% and 90% for predicting no change", "least_change_taken_as_resolved": "57%"}, "Tauc gap": {"bar": "missed, with an error in a change of 23%, against a bar of 9% and 39% for predicting no change", "least_change_taken_as_resolved": "26%"}, "mean bond length": {"bar": "missed, with an error in a change of 2.7% among films, against a bar of 2% and 22% for predicting no change", "least_change_taken_as_resolved": "4%"}, "mean coordination number": {"bar": "missed, with an error in a change of 13% (15% among films), against a bar of 10% and 69% for predicting no change", "least_change_taken_as_resolved": "17%"}}}, "atoms_in_the_cell": {"Bi": 3, "Hf": 20, "O": 67, "Ta": 9}, "density_g_per_cm3": 9.421, "youngs_modulus_gpa": 134.421, "mean_coordination": 6.438, "mean_bond_length_angstrom": 2.113, "formation_energy_ev_per_atom": -3.366, "bulk_modulus_gpa": 109.176, "shear_modulus_gpa": 51.908, "failures": [], "structure_from_the_learned_potential": {"cubic_cell_side_angstrom": 10.751, "positions_angstrom": {"Bi": [[0.443, 2.181, 1.794], [8.106, 1.779, 8.415], [1.02, 0.805, 8.986]], "Hf": [[2.63, 7.979, 8.334], [7.852, 3.384, 1.923], [8.868, 7.123, 4.726], [8.01, 5.299, 7.867], [0.2, 6.031, 2.189], [2.477, 10.19, 5.802], [3.072, 4.103, 2.46], [5.837, 5.722, 3.186], [5.79, 3.584, 5.462], [5.555, 9.085, 2.945], [5.812, 4.795, 10.682], [0.681, 5.237, 7.084], [10.269, 7.921, 9.838], [0.042, 9.429, 2.565], [1.921, 2.598, 5.564], [3.35, 3.52, 8.349], [8.304, 10.511, 0.469], [0.125, 4.301, 10.164], [9.098, 3.767, 4.991], [5.113, 7.288, 6.213]], "O": [[6.148, 9.136, 6.47], [5.055, 0.329, 2.367], [8.985, 1.499, 5.399], [6.018, 9.125, 9.065], [3.66, 8.882, 2.208], [5.869, 5.591, 5.423], [6.651, 9.392, 1.068], [1.04, 6.55, 5.522], [2.943, 8.153, 6.189], [3.752, 1.048, 5.557], [4.526, 5.16, 1.645], [1.357, 8.937, 9.848], [9.575, 0.275, 2.117], [4.025, 10.363, 10.746], [0.753, 9.721, 7.018], [8.227, 10.543, 7.247], [9.278, 2.578, 3.27], [4.468, 3.996, 3.934], [8.891, 7.104, 8.561], [5.561, 7.373, 1.799], [4.131, 4.523, 9.817], [5.76, 0.798, 7.368], [4.216, 7.006, 4.248], [9.15, 1.154, 10.132], [1.605, 4.593, 8.842], [6.449, 1.688, 4.791], [7.118, 5.222, 1.585], [8.67, 9.315, 9.432], [3.656, 7.878, 10.285], [6.887, 6.953, 7.267], [10.175, 7.656, 3.333], [9.5, 3.556, 0.814], [1.813, 2.889, 3.595], [10.191, 1.283, 7.63], [9.837, 4.51, 8.427], [0.918, 2.435, 10.337], [6.399, 6.69, 10.061], [9.251, 5.659, 6.079], [7.456, 1.27, 2.03], [6.382, 0.703, 10.142], [9.718, 8.951, 0.846], [2.142, 1.941, 7.6], [0.139, 3.556, 5.863], [1.265, 7.899, 1.617], [1.202, 4.385, 1.344], [10.387, 6.219, 0.193], [0.868, 7.018, 8.265], [4.097, 1.771, 9.47], [4.881, 3.414, 7.138], [1.649, 9.121, 4.14], [3.428, 2.391, 1.387], [3.412, 9.967, 7.924], [2.016, 5.898, 3.17], [7.062, 7.385, 3.918], [9.683, 10.117, 4.307], [9.029, 8.533, 6.239], [0.962, 0.765, 5.34], [4.444, 9.612, 4.679], [7.223, 4.097, 3.825], [7.173, 4.203, 9.277], [4.132, 6.784, 7.835], [9.658, 5.248, 3.532], [1.443, 10.562, 1.493], [2.461, 4.338, 6.501], [6.967, 10.169, 4.115], [7.682, 3.711, 6.503], [6.071, 2.943, 0.858]], "Ta": [[4.904, 1.371, 0.886], [2.521, 9.137, 0.795], [8.356, 0.767, 3.701], [9.984, 10.598, 6.24], [5.545, 8.114, 10.745], [4.888, 0.146, 8.907], [2.303, 7.34, 4.439], [5.597, 0.143, 5.542], [7.743, 8.657, 7.809]]}}, "structure_relaxed_by_dft": {"cubic_cell_side_angstrom": 10.673, "positions_angstrom": {"Bi": [[0.758, 1.89, 1.953], [7.855, 1.647, 8.628], [1.339, 0.99, 8.593]], "Hf": [[2.638, 7.973, 8.128], [7.969, 3.046, 1.826], [9.266, 7.115, 4.858], [7.879, 5.128, 7.873], [0.138, 5.446, 2.262], [2.63, 0.06, 5.38], [3.119, 4.295, 2.218], [6.372, 5.776, 3.194], [5.54, 3.221, 5.24], [5.285, 8.989, 3.084], [5.868, 4.674, 0.118], [0.511, 5.231, 7.026], [10.34, 7.669, 9.96], [0.023, 9.124, 2.444], [1.973, 3.084, 5.071], [3.535, 4.276, 8.171], [8.114, 10.519, 0.63], [0.244, 4.139, 10.155], [8.929, 3.626, 5.012], [5.095, 6.919, 6.184]], "O": [[5.906, 8.823, 6.548], [4.68, 0.26, 2.606], [9.469, 1.111, 5.334], [5.841, 8.981, 9.136], [3.927, 8.535, 1.574], [5.523, 5.303, 5.099], [6.34, 9.625, 0.99], [0.764, 6.716, 5.433], [3.112, 7.841, 6.156], [4.435, 1.346, 5.539], [4.786, 5.284, 1.943], [1.321, 9.139, 9.493], [9.557, 0.146, 2.248], [3.651, 0.026, 10.607], [1.037, 9.813, 6.388], [7.806, 10.295, 6.742], [9.133, 2.374, 3.378], [3.788, 3.515, 4.062], [8.61, 7.489, 8.982], [6.191, 7.485, 2.006], [4.079, 4.413, 10.061], [5.883, 0.828, 7.541], [4.378, 7.318, 4.097], [8.45, 1.784, 0.098], [1.516, 4.124, 8.556], [6.921, 1.509, 4.957], [7.402, 4.986, 1.546], [8.07, 10.12, 9.283], [3.59, 7.946, 9.933], [6.777, 6.758, 7.399], [10.164, 7.293, 2.99], [9.885, 3.737, 1.329], [1.223, 3.745, 3.24], [9.974, 0.669, 7.891], [9.725, 4.637, 8.552], [0.592, 2.159, 10.292], [6.153, 6.555, 10.177], [9.201, 5.615, 6.286], [7.286, 1.034, 2.253], [5.876, 1.084, 10.123], [9.524, 8.973, 0.652], [2.024, 1.668, 6.547], [0.101, 3.569, 5.828], [1.168, 7.832, 1.106], [1.633, 4.682, 0.871], [10.193, 6.008, 0.293], [0.933, 6.878, 8.351], [3.562, 2.058, 8.722], [5.002, 3.65, 7.067], [1.756, 8.962, 3.828], [3.176, 2.354, 1.436], [3.393, 9.967, 7.818], [2.127, 6.041, 3.055], [7.37, 7.081, 4.411], [9.555, 9.463, 4.335], [9.198, 8.343, 6.651], [1.834, 1.205, 4.021], [4.376, 9.745, 4.822], [7.046, 3.812, 3.779], [7.088, 3.984, 9.335], [3.975, 6.328, 7.84], [9.459, 5.145, 3.801], [1.449, 10.369, 1.517], [2.403, 4.702, 6.269], [6.886, 9.853, 4.105], [7.594, 3.612, 6.546], [5.866, 2.89, 1.269]], "Ta": [[4.753, 1.325, 1.145], [2.411, 9.104, 0.49], [8.364, 0.501, 3.821], [9.845, 10.174, 6.342], [5.415, 8.087, 0.162], [4.53, 0.508, 8.815], [2.324, 7.311, 4.45], [5.875, 0.01, 5.714], [7.426, 8.694, 7.95]]}}, "run_times": ["melt and quench on the learned potential PET-MAD-S 1.6 (with VASP's single points, to correct its pressure), 6 runs (99 atoms): 7,912 to 8,548 s each on 4 vCPUs (AMD EPYC).", "r²SCAN+rVV10 relaxation in VASP, 6 runs (99 atoms): 325 to 2,798 s each on 16 vCPUs (AMD EPYC, Intel Xeon).", "r²SCAN response to a field in VASP, 4 runs (99 atoms): 975 to 1,730 s each on 16 vCPUs (AMD EPYC, Intel Xeon).", "r²SCAN+rVV10 force constants in VASP, 4 runs (99 atoms): 461 to 665 s each on 16 vCPUs (AMD EPYC, Intel Xeon).", "r²SCAN+rVV10 elastic constants in VASP, 6 runs (99 atoms): 1,075 to 1,621 s each on 16 vCPUs (AMD EPYC, Intel Xeon).", "HSE06 levels in VASP, 4 runs (99 atoms): 165 to 356 s each on 16 vCPUs (AMD EPYC, Intel Xeon).", "r²SCAN optical spectrum in VASP, 4 runs (99 atoms): 544 to 1,034 s each on 16 vCPUs (AMD EPYC, Intel Xeon).", "r²SCAN response to a field in VASP (again, by damped steps, as the Born charges had missed their sum rule), 2 runs (99 atoms): 2,277 to 3,316 s each on 16 vCPUs (AMD EPYC, Intel Xeon)."]}